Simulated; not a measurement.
{"formula": "Pd2Si", "space_group": "R-3m", "property": "Bader charges", "method": {"name": "r²SCAN, with Bader's analysis of the density", "program": "our DFT code", "known_error": "In our tests on over 100 crystals, our DFT code's and VASP's mean charges of an element differed by 0.01 e in the median, and by about 0.3 e at most, in perchlorates, where our DFT code's match a calculation with all the electrons."}, "notes": ["Sites are numbered by element in the order of the structure's list, and are given only where an element's atoms differ by 0.05 e or more.", "A Bader charge is not an oxidation state: in a salt it's usually smaller, and in an alloy it also counts how the atoms share the space.", "Our own script averages the atoms' charges, and gives any maximum of the density on a bond between two like atoms of a non-metal or metalloid to those atoms.", "Electrons between the atoms, as in an electride, count as an atom's unless the density has a maximum there."], "structure": {"cell": {"a": 4.024, "c": 19.014}, "sites": [["Pd", "6c", 0, 0, 0.1256], ["Pd", "6c", 0, 0, 0.291], ["Si", "6c", 0, 0, 0.4209]], "relaxed_in": "r²SCAN", "starting_structure": "a calculated one from the Alexandria database"}, "values": {"mean_charges_e": {"Pd": -0.41, "Si": 0.83}, "charges_of_unlike_sites_e": {"Pd1": -0.47, "Pd2": -0.36}, "mean_basin_volumes_Å3": {"Pd": 16.7, "Si": 11.0}}, "ground_state": {"method": "r²SCAN", "program": "our DFT code", "energy_above_hull_meV_per_atom": 85, "magnetic_order": "none"}, "notes_on_the_results": {"notes": ["The remaining notes are on the crystal's structure and ground state.", "The crystal lies 85 meV per atom above another structure of this formula, a measured one (COD 9017376) in space group P-62m."]}, "run_times": {"this_property": ["Our DFT code, r²SCAN single point with Bader charges (6 atoms, 1,323 k-points): 18 s on 4 vCPUs (AMD EPYC)."]}}